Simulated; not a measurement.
{"formula": "ZnSnN2", "space_group": "I-42d", "property": "spin–orbit splittings at the band edges", "method": {"name": "r²SCAN with spin–orbit coupling", "program": "dft", "known_error": "In our tests on 11 semiconductors with no atom heavier than tellurium, r²SCAN's split-off energies were typically 5% under the measured ones (in Carrier and Wei, arXiv:cond-mat/0403409), while its gaps are usually too narrow, and its spin splittings have had only one test against measurement (Sakano et al., arXiv:1205.3005)."}, "notes": ["The bands, and so the gap, were made self-consistent with spin–orbit coupling, with no atom moved."], "caution": "The crystal's structure or ground state is in some doubt; see the notes after the results.", "structure": {"cell": {"a": 4.746, "c": 9.574}, "sites": [["Zn", "4a", 0, 0, 0], ["Sn", "4b", 0, 0, 0.5], ["N", "8d", 0.2469, 0.25, 0.125]], "relaxed_in": "r²SCAN", "starting_structure": "a calculated one from the Open Quantum Materials Database"}, "values": {"r²SCAN_gap_without_the_coupling_eV": 0.39, "r²SCAN_gap_with_the_coupling_eV": 0.38, "valence_top_at": "Γ", "conduction_bottom_at": "Γ", "valence_spin_splitting_meV": 0, "valence_spin_splitting_coefficient_α_eV_Å": "under 0.05", "conduction_spin_splitting_meV": 0, "conduction_spin_splitting_coefficient_α_eV_Å": "under 0.05"}, "ground_state": {"method": "r²SCAN", "program": "dft", "energy_above_hull_meV_per_atom": 8, "magnetic_order": "none"}, "notes_on_the_results": {"notes": ["Without the coupling, the valence edge at Γ has three levels within 14 meV. With it, the second pair of levels there lies 16 meV lower than the first, and the third 27 meV lower. The closest fit to one threefold level has a split-off energy of 19 meV, with the reverse of the coupling's sign in p orbitals. That doesn't count as a value, since unrelated levels can fit so small an energy by chance.", "Without the coupling, the conduction edge isn't a threefold level that lies clear of the other bands, so it gets no split-off energy.", "Spins at the valence edge: the band's two branches lie within 1 meV of each other. Near Γ they have no splitting that is linear in k, or one with a coefficient under 0.05 eV Å.", "Spins at the conduction edge: the band's two branches lie within 1 meV of each other. Near Γ they have no splitting that is linear in k, or one with a coefficient under 0.05 eV Å.", "The remaining notes are on the crystal's structure and ground state.", "The crystal lies 8 meV per atom above another structure of this formula, one from the Materials Project in space group Pna2_1.", "In r²SCAN, a gap as narrow as this crystal's is often half the real one, or less."]}, "run_times": {"this_property": ["r²SCAN+SOC single point with band energies (8 atoms, 128 k-points, with a search for the band edges): 20 s on 16 vCPUs (AMD EPYC)."]}}